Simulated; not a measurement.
{"formula": "Ba12FeSi3S20", "space_group": "Pm", "property": "surface energy and band edges", "of": {"face": "(0 0 1)", "terminations": ["2 Ba, with 2 S at 0.53 Å beneath it as cut", "Si, with 2 S at 0.51 Å and Ba at 0.84 Å beneath it as cut"]}, "method": {"name": "r²SCAN+rVV10 on a slab", "program": "dft"}, "notes": ["The cut breaks 13.5 Ba–S (3.09 to 3.51 Å) and 1.2 Si–S (2.12 Å) bonds per nm², besides 2.5 Ba–S (3.79 Å) contacts, for the two new faces together.", "The slab's two sides differ, so its energy and stress are their means, and any pair of numbers is in the order of the terminations.", "The slab is bare and stoichiometric. A learned potential (PET-OMat) chose its cut.", "The remaining notes are on the crystal's structure and ground state.", "Without a U, the gap in r²SCAN+rVV10 of a compound with moments on an open d shell can be several times too narrow.", "r²SCAN+rVV10 can choose the wrong magnetic order, or give one to a crystal that really has none."], "caution": "Some of these results are doubtful; see the notes after them.", "values": {"mean_surface_energy_J_per_m2": null, "ionisation_energy_eV": null, "electron_affinity_eV": null}, "structure": {"cell": {"a": 8.536, "b": 9.531, "c": 11.88, "beta": 91.11}, "sites": [["Ba", "1a", 0, 0, 0], ["Ba", "1a", 0.2923, 0, 0.4903], ["Ba", "1b", 0.4936, 0.5, 0.4511], ["Ba", "1b", 0.7765, 0.5, 0.9513], ["Ba", "2c", 0.3134, 0.273, 0.792], ["Ba", "2c", 0.4733, 0.2294, 0.1582], ["Ba", "2c", 0.8011, 0.2374, 0.6514], ["Ba", "2c", 0.9656, 0.2696, 0.2947], ["Fe", "1a", 0.7049, 0, 0.3831], ["Si", "1a", 0.5808, 0, 0.8753], ["Si", "1b", 0.0811, 0.5, 0.5718], ["Si", "1b", 0.1962, 0.5, 0.0706], ["S", "1a", 0.0641, 0, 0.7252], ["S", "1a", 0.2095, 0, 0.2382], ["S", "1a", 0.3691, 0, 0.9643], ["S", "1a", 0.5362, 0, 0.6989], ["S", "1a", 0.7581, 0, 0.2007], ["S", "1a", 0.9223, 0, 0.4865], ["S", "1b", 0.0383, 0.5, 0.748], ["S", "1b", 0.2398, 0.5, 0.2472], ["S", "1b", 0.406, 0.5, 0.9804], ["S", "1b", 0.5672, 0.5, 0.71], ["S", "1b", 0.7101, 0.5, 0.2058], ["S", "1b", 0.8693, 0.5, 0.4785], ["S", "2c", 0.0756, 0.3143, 0.0275], ["S", "2c", 0.2007, 0.3142, 0.5308], ["S", "2c", 0.5799, 0.1952, 0.4217], ["S", "2c", 0.7019, 0.1852, 0.918]], "relaxed_in": "r²SCAN+rVV10", "starting_structure": "a calculated one from the Materials Project", "slab": {"atoms": 144, "thickness_A": 23.8, "surface_cell": {"a": 8.54, "b": 19.06, "gamma": 90.0}}}, "ground_state": {"method": "r²SCAN+rVV10", "program": "dft", "energy_above_hull_meV_per_atom": 4, "magnetic_order": "antiferromagnetic"}, "notes_on_the_results": {"notes": ["As cut, the slab has an electric field inside, from a polar cut or from charge that passes between its sides, and it wasn't relaxed. Another termination of this face needn't have one. Such a field tilts a slab's levels, and makes its energy depend on its thickness. So its figures are unreliable, and none is given as a value."], "on_the_method": {"known_error": "None applies, since it gives no value."}}, "run_times": {"this_property": ["The learned potential PET-OMat, first guess at the structure, which DFT may not use (72 atoms): 14 s on 4 vCPUs (AMD EPYC).", "The learned potential PET-OMat, screening and relaxations of candidate slabs, 8 runs: from 12 s (at most 96 atoms) to 8.9 min (at most 200 atoms, 8 faces) on 16 vCPUs, summing to 19 min.", "r²SCAN+rVV10 single point, 21 runs (spin-polarised): from 7.3 min (216 atoms, 6 k-points, cell with vacuum) to 74 min (216 atoms, 21 k-points, cell with vacuum) on 32 vCPUs, summing to 7.4 h.", "r²SCAN+rVV10 single point, 16 runs (spin-polarised): from 69 s (72 atoms, 24 k-points) to 21 min (144 atoms, 12 k-points, cell with vacuum) on 16 vCPUs, summing to 89 min.", "r²SCAN+rVV10 relaxation in a fixed cell, 3 runs (spin-polarised, cell with vacuum): from 5.7 min (72 atoms, 6 k-points, 6 steps) to 7.2 min (144 atoms, 6 k-points, 6 steps) on 16 vCPUs, summing to 19 min.", "r²SCAN+rVV10 relaxation in a fixed cell, 8 runs (spin-polarised, cell with vacuum): from 3.8 min (144 atoms, 4 k-points, 6 steps) to 46 min (216 atoms, 10 k-points, 6 steps) on 32 vCPUs, summing to 2.0 h.", "r²SCAN+rVV10 single point with band energies, 3 runs (spin-polarised): from 21 s (72 atoms, 4 k-points, bands at 1 k-point) to 29 min (144 atoms, 12 k-points, bands at 17 k-points, cell with vacuum) on 16 vCPUs, summing to 30 min.", "r²SCAN+rVV10 single point with band energies, 2 runs (216 atoms, 15 k-points, bands at 9 k-points, spin-polarised, cell with vacuum): 29 to 51 min each on 32 vCPUs (Intel Xeon).", "HSE06 single point with band energies, 2 runs (72 atoms, 4 k-points, bands at 3 k-points, spin-polarised): 3.2 to 3.4 min each on 32 vCPUs (AMD EPYC).", "PBEsol+U single point, 4 runs (72 atoms, 2 k-points, spin-polarised): 44 to 68 s each on 4 vCPUs (AMD EPYC), summing to 3.6 min.", "PBEsol+U search for the lowest filling of the orbitals (72 atoms, 2 k-points, spin-polarised, light settings): 2.0 min on 4 vCPUs (AMD EPYC).", "HSE06 single point (72 atoms, 4 k-points, spin-polarised, cell with vacuum): 15 min on 16 vCPUs (Intel Xeon).", "HSE06 single point, out of memory, 3 runs (144 atoms, spin-polarised, cell with vacuum): from 22 s (3 k-points) to 90 s (4 k-points) on 16 vCPUs, summing to 2.8 min.", "Together these used 393 vCPU-hours.", "These runs were for 9 cuts of its faces together."]}}